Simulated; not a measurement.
{"formula": "Ca3Cr2Si3O12", "space_group": "Ia-3d", "property": "infrared spectrum", "method": {"name": "r²SCAN+U (U = 1 eV on Cr), from the harmonic vibrations at Γ and the Born charges, with those charges from Berry phases, and with the electronic permittivity in HSE06", "program": "dft", "known_error": "In our tests of r²SCAN on 200 measured infrared and Raman lines of 41 crystals, half of the frequencies were within 1.6% and nine in ten within 7%, soft ones worst, but no intensity was compared with a measurement; none of those tests was on a magnet."}, "notes": ["In our tests HSE06's electronic permittivity was 5% below the measured one in MnO, and 7 to 25% below PBEsol+U's in four oxides.", "By symmetry, the optical modes are 3A1g + 8Eg + 14T2g, seen in Raman spectra alone; 17T1u, seen in infrared spectra alone; and 5A1u + 5A2g + 5A2u + 10Eu + 14T1g + 16T2u, seen in neither.", "Only a few kinds of bond are examined in naming a mode's motion, so it may also stretch others.", "The lines are at their harmonic, transverse frequencies. Stability away from Γ wasn't calculated. Intensities are areas, averaged over directions and for a mole of the formula as it's written. A relative one has the largest as 100, and is null where symmetry forbids the line. Only the main shares of the kinetic energy are given.", "The remaining notes are on the crystal's structure and ground state.", "In our tests on oxides, the gap in r²SCAN with a U missed measured ones by 0.5 eV on average, and was about as often too wide as too narrow.", "r²SCAN+U can choose the wrong magnetic order, or give one to a crystal that really has none."], "structure": {"cell": {"a": 12.008}, "sites": [["Ca", "24c", 0.125, 0, 0.25], ["Cr", "16a", 0, 0, 0], ["Si", "24d", 0.375, 0, 0.25], ["O", "96h", 0.0392, 0.0479, 0.6545]], "relaxed_in": "r²SCAN+U (U = 1 eV on Cr)", "starting_structure": "a measured one from the Crystallography Open Database"}, "values": {"infrared_active_lines": 17, "strongest_line_cm-1": 820, "its_intensity_km_per_mol": 5303, "total_intensity_km_per_mol": 16385, "highest_polar_longitudinal_frequency_cm-1": 991, "lines": [{"frequency_cm-1": 142, "symmetry": "T1u", "relative_intensity": 0, "raman_active": false, "kinetic_energy": "Ca 64%, O 19%, Cr 17%"}, {"frequency_cm-1": 149, "symmetry": "T2u", "relative_intensity": null, "raman_active": false, "kinetic_energy": "Ca 57%, Cr 22%, O 16%"}, {"frequency_cm-1": 161, "symmetry": "T1u", "relative_intensity": 2, "raman_active": false, "kinetic_energy": "O 40%, Cr 31%, Si 19%"}, {"frequency_cm-1": 164, "symmetry": "A2u", "relative_intensity": null, "raman_active": false, "kinetic_energy": "O 55%, Cr 37%"}, {"frequency_cm-1": 170, "symmetry": "T1g", "relative_intensity": null, "raman_active": false, "kinetic_energy": "Ca 88%"}, {"frequency_cm-1": 173, "symmetry": "T2g", "relative_intensity": null, "raman_active": true, "kinetic_energy": "Ca 92%"}, {"frequency_cm-1": 175, "symmetry": "Eg", "relative_intensity": null, "raman_active": true, "kinetic_energy": "Ca 41%, O 38%, Si 21%", "motion": "shifts SiO₄ groups"}, {"frequency_cm-1": 176, "symmetry": "T2u", "relative_intensity": null, "raman_active": false, "kinetic_energy": "Ca 43%, Cr 30%, O 22%"}, {"frequency_cm-1": 179, "symmetry": "A2g", "relative_intensity": null, "raman_active": false, "kinetic_energy": "Ca 44%, O 39%, Si 18%", "motion": "shifts SiO₄ groups"}, {"frequency_cm-1": 184, "symmetry": "T1g", "relative_intensity": null, "raman_active": false, "kinetic_energy": "Ca 89%"}, {"frequency_cm-1": 192, "symmetry": "T1u", "relative_intensity": 4, "raman_active": false, "kinetic_energy": "Ca 66%, O 19%"}, {"frequency_cm-1": 202, "symmetry": "Eu", "relative_intensity": null, "raman_active": false, "kinetic_energy": "Cr 41%, O 38%, Si 17%"}, {"frequency_cm-1": 216, "symmetry": "T1u", "relative_intensity": 6, "raman_active": false, "kinetic_energy": "Ca 36%, O 32%, Si 21%"}, {"frequency_cm-1": 225, "symmetry": "T2u", "relative_intensity": null, "raman_active": false, "kinetic_energy": "Cr 30%, Ca 27%, O 25%"}, {"frequency_cm-1": 233, "symmetry": "T2g", "relative_intensity": null, "raman_active": true, "kinetic_energy": "O 49%, Ca 43%"}, {"frequency_cm-1": 240, "symmetry": "T1g", "relative_intensity": null, "raman_active": false, "kinetic_energy": "O 64%, Si 28%", "motion": "shifts SiO₄ groups"}, {"frequency_cm-1": 240, "symmetry": "T2g", "relative_intensity": null, "raman_active": true, "kinetic_energy": "O 64%, Si 24%", "motion": "shifts SiO₄ groups"}, {"frequency_cm-1": 254, "symmetry": "T1u", "relative_intensity": 1, "raman_active": false, "kinetic_energy": "Cr 36%, Ca 32%, O 27%"}, {"frequency_cm-1": 254, "symmetry": "A1u", "relative_intensity": null, "raman_active": false, "kinetic_energy": "Cr 68%, O 31%"}, {"frequency_cm-1": 257, "symmetry": "T2u", "relative_intensity": null, "raman_active": false, "kinetic_energy": "Ca 30%, O 28%, Si 24%"}, {"frequency_cm-1": 264, "symmetry": "T2g", "relative_intensity": null, "raman_active": true, "kinetic_energy": "Ca 42%, O 39%, Si 19%"}, {"frequency_cm-1": 265, "symmetry": "Eu", "relative_intensity": null, "raman_active": false, "kinetic_energy": "Cr 56%, Ca 28%, O 16%"}, {"frequency_cm-1": 277, "symmetry": "T2u", "relative_intensity": null, "raman_active": false, "kinetic_energy": "Cr 52%, O 35%"}, {"frequency_cm-1": 278, "symmetry": "A2u", "relative_intensity": null, "raman_active": false, "kinetic_energy": "Ca 73%, O 27%"}, {"frequency_cm-1": 278, "symmetry": "T1g", "relative_intensity": null, "raman_active": false, "kinetic_energy": "O 62%, Si 32%", "motion": "shifts SiO₄ groups"}, {"frequency_cm-1": 287, "symmetry": "T2u", "relative_intensity": null, "raman_active": false, "kinetic_energy": "O 63%, Cr 17%"}, {"frequency_cm-1": 296, "symmetry": "Eu", "relative_intensity": null, "raman_active": false, "kinetic_energy": "Ca 44%, O 41%"}, {"frequency_cm-1": 300, "symmetry": "T1g", "relative_intensity": null, "raman_active": false, "kinetic_energy": "Ca 77%, O 20%"}, {"frequency_cm-1": 321, "symmetry": "T1g", "relative_intensity": null, "raman_active": false, "kinetic_energy": "O 87%", "motion": "turns SiO₄ groups"}, {"frequency_cm-1": 322, "symmetry": "T1u", "relative_intensity": 0, "raman_active": false, "kinetic_energy": "Cr 37%, O 32%, Ca 20%"}, {"frequency_cm-1": 324, "symmetry": "T2u", "relative_intensity": null, "raman_active": false, "kinetic_energy": "O 61%"}, {"frequency_cm-1": 326, "symmetry": "T2g", "relative_intensity": null, "raman_active": true, "kinetic_energy": "O 62%, Si 38%", "motion": "shifts SiO₄ groups"}, {"frequency_cm-1": 328, "symmetry": "Eg", "relative_intensity": null, "raman_active": true, "kinetic_energy": "O 96%", "motion": "turns SiO₄ groups"}, {"frequency_cm-1": 337, "symmetry": "T2g", "relative_intensity": null, "raman_active": true, "kinetic_energy": "O 77%, Si 19%"}, {"frequency_cm-1": 338, "symmetry": "A1u", "relative_intensity": null, "raman_active": false, "kinetic_energy": "O 56%, Si 38%", "motion": "shifts SiO₄ groups"}, {"frequency_cm-1": 349, "symmetry": "T1u", "relative_intensity": 0, "raman_active": false, "kinetic_energy": "O 85%", "motion": "turns SiO₄ groups"}, {"frequency_cm-1": 353, "symmetry": "A2g", "relative_intensity": null, "raman_active": false, "kinetic_energy": "O 48%, Ca 48%"}, {"frequency_cm-1": 354, "symmetry": "T1u", "relative_intensity": 31, "raman_active": false, "kinetic_energy": "O 56%, Cr 32%"}, {"frequency_cm-1": 354, "symmetry": "T1g", "relative_intensity": null, "raman_active": false, "kinetic_energy": "O 87%", "motion": "turns SiO₄ groups"}, {"frequency_cm-1": 360, "symmetry": "Eu", "relative_intensity": null, "raman_active": false, "kinetic_energy": "O 44%, Cr 42%"}, {"frequency_cm-1": 361, "symmetry": "Eg", "relative_intensity": null, "raman_active": true, "kinetic_energy": "O 57%, Ca 37%"}, {"frequency_cm-1": 366, "symmetry": "A1g", "relative_intensity": null, "raman_active": true, "kinetic_energy": "O 100%", "motion": "turns SiO₄ groups"}, {"frequency_cm-1": 369, "symmetry": "T1g", "relative_intensity": null, "raman_active": false, "kinetic_energy": "O 88%", "motion": "turns SiO₄ groups"}, {"frequency_cm-1": 371, "symmetry": "T2u", "relative_intensity": null, "raman_active": false, "kinetic_energy": "O 79%", "motion": "turns SiO₄ groups"}, {"frequency_cm-1": 380, "symmetry": "Eu", "relative_intensity": null, "raman_active": false, "kinetic_energy": "O 80%", "motion": "bends SiO₄ groups"}, {"frequency_cm-1": 380, "symmetry": "T2g", "relative_intensity": null, "raman_active": true, "kinetic_energy": "O 91%", "motion": "turns SiO₄ groups"}, {"frequency_cm-1": 382, "symmetry": "T1u", "relative_intensity": 2, "raman_active": false, "kinetic_energy": "O 47%, Cr 34%"}, {"frequency_cm-1": 388, "symmetry": "Eg", "relative_intensity": null, "raman_active": true, "kinetic_energy": "O 83%, Ca 16%", "motion": "bends SiO₄ groups"}, {"frequency_cm-1": 394, "symmetry": "T2u", "relative_intensity": null, "raman_active": false, "kinetic_energy": "O 65%, Cr 30%"}, {"frequency_cm-1": 396, "symmetry": "A2u", "relative_intensity": null, "raman_active": false, "kinetic_energy": "O 50%, Cr 33%, Ca 17%"}, {"frequency_cm-1": 402, "symmetry": "T1u", "relative_intensity": 47, "raman_active": false, "kinetic_energy": "O 39%, Cr 33%, Ca 21%"}, {"frequency_cm-1": 416, "symmetry": "A2g", "relative_intensity": null, "raman_active": false, "kinetic_energy": "O 85%", "motion": "bends SiO₄ groups"}, {"frequency_cm-1": 430, "symmetry": "Eu", "relative_intensity": null, "raman_active": false, "kinetic_energy": "O 71%, Cr 26%", "motion": "stretches Cr–O"}, {"frequency_cm-1": 430, "symmetry": "T2u", "relative_intensity": null, "raman_active": false, "kinetic_energy": "O 53%, Cr 43%", "motion": "stretches Cr–O"}, {"frequency_cm-1": 436, "symmetry": "T1u", "relative_intensity": 19, "raman_active": false, "kinetic_energy": "O 94%", "motion": "bends SiO₄ groups"}, {"frequency_cm-1": 451, "symmetry": "A1u", "relative_intensity": null, "raman_active": false, "kinetic_energy": "O 81%", "motion": "bends SiO₄ groups"}, {"frequency_cm-1": 451, "symmetry": "T2g", "relative_intensity": null, "raman_active": true, "kinetic_energy": "O 93%", "motion": "bends SiO₄ groups"}, {"frequency_cm-1": 453, "symmetry": "A2u", "relative_intensity": null, "raman_active": false, "kinetic_energy": "O 70%, Cr 29%", "motion": "bends SiO₄ groups"}, {"frequency_cm-1": 455, "symmetry": "T1g", "relative_intensity": null, "raman_active": false, "kinetic_energy": "O 89%", "motion": "bends SiO₄ groups"}, {"frequency_cm-1": 490, "symmetry": "T1g", "relative_intensity": null, "raman_active": false, "kinetic_energy": "O 73%, Si 26%", "motion": "bends SiO₄ groups"}, {"frequency_cm-1": 491, "symmetry": "T2u", "relative_intensity": null, "raman_active": false, "kinetic_energy": "O 91%", "motion": "bends SiO₄ groups"}, {"frequency_cm-1": 495, "symmetry": "T1u", "relative_intensity": 0, "raman_active": false, "kinetic_energy": "O 69%, Si 22%", "motion": "bends SiO₄ groups"}, {"frequency_cm-1": 496, "symmetry": "Eg", "relative_intensity": null, "raman_active": true, "kinetic_energy": "O 99%", "motion": "bends SiO₄ groups"}, {"frequency_cm-1": 500, "symmetry": "Eu", "relative_intensity": null, "raman_active": false, "kinetic_energy": "O 91%", "motion": "bends SiO₄ groups"}, {"frequency_cm-1": 509, "symmetry": "T2g", "relative_intensity": null, "raman_active": true, "kinetic_energy": "O 75%, Si 24%", "motion": "bends SiO₄ groups"}, {"frequency_cm-1": 518, "symmetry": "A1g", "relative_intensity": null, "raman_active": true, "kinetic_energy": "O 100%", "motion": "bends SiO₄ groups"}, {"frequency_cm-1": 534, "symmetry": "T1u", "relative_intensity": 16, "raman_active": false, "kinetic_energy": "O 65%, Cr 17%, Si 17%", "motion": "bends SiO₄ groups"}, {"frequency_cm-1": 549, "symmetry": "T1g", "relative_intensity": null, "raman_active": false, "kinetic_energy": "O 85%", "motion": "bends SiO₄ groups"}, {"frequency_cm-1": 557, "symmetry": "A2g", "relative_intensity": null, "raman_active": false, "kinetic_energy": "O 66%, Si 34%", "motion": "bends SiO₄ groups"}, {"frequency_cm-1": 560, "symmetry": "T2g", "relative_intensity": null, "raman_active": true, "kinetic_energy": "O 88%", "motion": "bends SiO₄ groups"}, {"frequency_cm-1": 566, "symmetry": "T2u", "relative_intensity": null, "raman_active": false, "kinetic_energy": "O 75%", "motion": "bends SiO₄ groups"}, {"frequency_cm-1": 579, "symmetry": "T2u", "relative_intensity": null, "raman_active": false, "kinetic_energy": "O 79%", "motion": "bends SiO₄ groups"}, {"frequency_cm-1": 584, "symmetry": "Eg", "relative_intensity": null, "raman_active": true, "kinetic_energy": "O 72%, Si 26%", "motion": "bends SiO₄ groups"}, {"frequency_cm-1": 600, "symmetry": "T1u", "relative_intensity": 0, "raman_active": false, "kinetic_energy": "O 68%, Si 22%", "motion": "bends SiO₄ groups"}, {"frequency_cm-1": 602, "symmetry": "Eu", "relative_intensity": null, "raman_active": false, "kinetic_energy": "O 70%, Si 21%", "motion": "bends SiO₄ groups"}, {"frequency_cm-1": 610, "symmetry": "T2g", "relative_intensity": null, "raman_active": true, "kinetic_energy": "O 80%, Si 20%", "motion": "bends SiO₄ groups"}, {"frequency_cm-1": 645, "symmetry": "A1u", "relative_intensity": null, "raman_active": false, "kinetic_energy": "O 78%", "motion": "bends SiO₄ groups"}, {"frequency_cm-1": 820, "symmetry": "T1u", "relative_intensity": 100, "raman_active": false, "kinetic_energy": "O 57%, Si 43%", "motion": "stretches Si–O antisymmetrically"}, {"frequency_cm-1": 824, "symmetry": "T2u", "relative_intensity": null, "raman_active": false, "kinetic_energy": "O 68%, Si 32%", "motion": "stretches Si–O antisymmetrically"}, {"frequency_cm-1": 832, "symmetry": "T1u", "relative_intensity": 34, "raman_active": false, "kinetic_energy": "O 59%, Si 41%", "motion": "stretches Si–O antisymmetrically"}, {"frequency_cm-1": 836, "symmetry": "T1g", "relative_intensity": null, "raman_active": false, "kinetic_energy": "O 65%, Si 35%", "motion": "stretches Si–O antisymmetrically"}, {"frequency_cm-1": 841, "symmetry": "Eg", "relative_intensity": null, "raman_active": true, "kinetic_energy": "O 100%", "motion": "stretches Si–O symmetrically"}, {"frequency_cm-1": 843, "symmetry": "A2u", "relative_intensity": null, "raman_active": false, "kinetic_energy": "O 99%", "motion": "stretches Si–O symmetrically"}, {"frequency_cm-1": 848, "symmetry": "T2g", "relative_intensity": null, "raman_active": true, "kinetic_energy": "O 59%, Si 41%", "motion": "stretches Si–O antisymmetrically"}, {"frequency_cm-1": 851, "symmetry": "T2u", "relative_intensity": null, "raman_active": false, "kinetic_energy": "O 59%, Si 40%", "motion": "stretches Si–O antisymmetrically"}, {"frequency_cm-1": 853, "symmetry": "T1g", "relative_intensity": null, "raman_active": false, "kinetic_energy": "O 95%", "motion": "stretches Si–O"}, {"frequency_cm-1": 860, "symmetry": "Eu", "relative_intensity": null, "raman_active": false, "kinetic_energy": "O 96%", "motion": "stretches Si–O symmetrically"}, {"frequency_cm-1": 864, "symmetry": "T2u", "relative_intensity": null, "raman_active": false, "kinetic_energy": "O 82%, Si 16%", "motion": "stretches Si–O"}, {"frequency_cm-1": 872, "symmetry": "T2g", "relative_intensity": null, "raman_active": true, "kinetic_energy": "O 59%, Si 41%", "motion": "stretches Si–O antisymmetrically"}, {"frequency_cm-1": 872, "symmetry": "A1g", "relative_intensity": null, "raman_active": true, "kinetic_energy": "O 100%", "motion": "stretches Si–O symmetrically"}, {"frequency_cm-1": 873, "symmetry": "Eu", "relative_intensity": null, "raman_active": false, "kinetic_energy": "O 54%, Si 46%", "motion": "stretches Si–O antisymmetrically"}, {"frequency_cm-1": 883, "symmetry": "T1u", "relative_intensity": 45, "raman_active": false, "kinetic_energy": "O 55%, Si 45%", "motion": "stretches Si–O antisymmetrically"}, {"frequency_cm-1": 901, "symmetry": "Eg", "relative_intensity": null, "raman_active": true, "kinetic_energy": "O 55%, Si 44%", "motion": "stretches Si–O antisymmetrically"}, {"frequency_cm-1": 928, "symmetry": "T1g", "relative_intensity": null, "raman_active": false, "kinetic_energy": "O 65%, Si 35%", "motion": "stretches Si–O antisymmetrically"}, {"frequency_cm-1": 931, "symmetry": "A1u", "relative_intensity": null, "raman_active": false, "kinetic_energy": "O 53%, Si 46%", "motion": "stretches Si–O antisymmetrically"}, {"frequency_cm-1": 978, "symmetry": "A2g", "relative_intensity": null, "raman_active": false, "kinetic_energy": "O 62%, Si 38%", "motion": "stretches Si–O antisymmetrically"}, {"frequency_cm-1": 1002, "symmetry": "T2g", "relative_intensity": null, "raman_active": true, "kinetic_energy": "O 60%, Si 40%", "motion": "stretches Si–O antisymmetrically"}]}, "ground_state": {"method": "r²SCAN+U", "program": "dft", "energy_above_hull_meV_per_atom": 0, "magnetic_order": "antiferromagnetic"}, "notes_on_the_results": {"notes": ["The Born charges, as means over directions and each element's atoms, are 2.41 for Ca, 3.26 for Cr, 3.52 for Si and −2.03 for O. A line's dipole needn't follow from the mean Born charges, since their principal values run from −2.95 to −1.51 for O. A flat surface's strongest phonon polariton, at which the permittivity is −1, lies at 957 cm⁻¹."]}, "run_times": {"this_property": ["r²SCAN+U finite-difference Γ-point phonons with their ground state (80 atoms, 3×3×3 k-mesh, spin-polarised): 1.7 h on 16 vCPUs (AMD EPYC).", "r²SCAN+U single point with Berry-phase polarisation, 12 runs (80 atoms, 3×3×3 k-mesh, spin-polarised): 5.9 to 27 min each on 16 vCPUs (AMD EPYC), summing to 3.5 h.", "HSE06 single point (80 atoms, 2×2×2 k-mesh, spin-polarised): 1.8 min on 16 vCPUs (AMD EPYC).", "HSE06 DFPT permittivity and Born charges with their ground state (80 atoms, 2×2×2 k-mesh, spin-polarised): 26 min on 32 vCPUs (AMD EPYC).", "Together these used 97 vCPU-hours."]}}